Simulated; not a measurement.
{"material": "amorphous SiO₂/largely crystalline HfO₂ with an oxide layer of 75% Dy and 25% Sc", "family": "dipole layers between amorphous silica and largely crystalline hafnia", "design": {"dopant": "Sc", "codopant": "Dy", "share": 75}, "added_cations_1e14_per_cm2": {"Dy": 5.44, "Sc": 1.81}, "method": "Learned potentials made this structure. NEP89 quenched the two films, and PET-MAD relaxed them, and then, with every mass set to 25 u, melted the middle of the stack at 5000 K, held it at 3200 K for 4.5 ps, cooled it to 1400 K in 9 ps and then to 100 K, and relaxed it. r²SCAN in our DFT code at 500 eV (PAW, Γ point, dipole correction) then relaxed it for up to 12 steps, towards 0.12 eV/Å. Atoms tagged 0 stayed where the potentials put them, and those tagged 2 moved as one body. The undoped stacks' and crystalline oxides' values were calculated beforehand in our DFT code, with the same PAW files. A threshold shift is the vacuum step of a blank, which is the same stack with a layer of HfO₂, less this stack's. The learned potential is poor for open 4f shells, so it melted Y in place of Dy, and only the DFT relaxation tells the two apart. There Dy is trivalent, with its 4f electrons held in the core, so their levels are left out of the gap.", "check_against_measurements": "This method missed its check: for six elements, differences between mean shifts were 0.32 V off, where 0.25 was allowed and predicting no change gives 0.44. That supports a large change's direction, and not its size. The other quantities are unchecked. Measured with Dy alone, in other stacks: about −0.25 V from a 1 nm cap, of which an unknown share reached the interface (Van Elshocht et al., Journal of Vacuum Science and Technology B 27, 209, 2009). Measured with Sc alone, in other stacks: −0.05 V for a whole film of its oxide, with fixed charge taken out (Adachi et al., ECS Transactions 11(4), 157, 2007).", "limits": "There is no silicon channel, gate metal or fixed charge, and the layer was put at the interface by hand. The potentials have no explicit long-range electrostatics. PET-MAD's energies favour large dipoles more than r²SCAN's do, so it probably exaggerates differences between layers. The slab's free faces can set its gap. The melt's height is fixed by an assumed volume for each oxide, which the added thickness mostly repeats.", "note": "This is one small glass. Its step scatters from glass to glass by 0.6 to 1.2 V, depending on the layer, so only the mean of many is a prediction. A state's shares are as our DFT code divides it among the atoms, and another division would give other shares.", "caution": "Some of these results are doubtful; see the notes after them.", "zero_of_the_shifts": "The blank only adds HfO₂ to HfO₂, which should shift nothing, yet its vacuum step lies 0.26 ± 0.05 V from that of the stack with no layer, for an unknown cause. So the zero of these shifts is unsure by about that much, and those from the blank were mostly more negative than the measured ones.", "threshold_shift_of_all_cells_V": {"mean": -0.432, "standard_error": 0.078, "cells": 127, "mean_from_the_stack_with_no_layer": -0.169}, "r2SCAN": {"vacuum_step_hafnia_less_silica_eV": -0.558, "slab_gap_eV": 4.43, "highest_filled_state_shares": {"O": 0.96, "Si": 0.0, "Hf": 0.04, "Dy": 0.0, "Sc": 0.0}, "lowest_empty_state_shares": {"O": 0.38, "Si": 0.0, "Hf": 0.55, "Dy": 0.01, "Sc": 0.07}, "threshold_shift_V": -1.137, "largest_force_left_eV_per_angstrom": 0.117, "dopants": {"Dy": {"effective_coordination_number": 5.32, "oxygen_bond_angstrom": 2.272, "share_of_its_oxygens_on_Si": 0.56, "share_of_its_oxygens_on_Hf": 0.63}, "Sc": {"effective_coordination_number": 4.67, "oxygen_bond_angstrom": 2.069, "share_of_its_oxygens_on_Si": 0.33, "share_of_its_oxygens_on_Hf": 0.89}}, "Si_O_Si_bridges": 38, "oxygens_on_one_Si": 20, "O_O_bonds": 0}, "structure_from_the_learned_potentials": {"cell_angstrom": [10.5, 10.5, 29.0], "elements": "O O O O O Si Si O O O O O O O Si O O Si O O O Si Si Si Si O O Si O O O Si O Si O O O O O O O Si O O O Si O Si O O Si Si O O Si O Si O O Si Si O O O Si O Si O O Si O Si O O O O Hf Hf O Hf Hf O O O O O O O O Hf O O Hf Hf O Hf O Hf Hf O O O Hf O Hf Hf O Hf O Hf O O O O Hf O Hf Hf O Hf O Hf O Hf O O O O O O O O O O O O O O O Hf Hf Hf O O Dy Sc O Dy O O O Dy O O O O O Sc O Dy O Dy O Dy", "tags": "00010000110000011110000101110100111110010010011010111110110100111001111021121221221111122221212221111121122211212212122211121112221211222121211211111111111111111111", "positions_angstrom": [[8.595, 2.858, 5.278], [7.49, 2.323, 7.588], [4.572, 2.184, 7.873], [5.248, 6.796, 11.024], [8.938, 7.068, 8.53], [7.246, 3.088, 6.179], [4.482, 1.883, 6.283], [7.182, 4.684, 6.462], [7.844, 2.361, 12.039], [4.643, 0.132, 9.661], [0.291, 10.341, 7.943], [3.583, 8.041, 5.826], [9.866, 8.601, 6.236], [5.073, 6.066, 6.39], [10.054, 2.414, 5.88], [10.306, 4.138, 11.938], [10.213, 6.864, 11.138], [4.784, 1.745, 9.405], [3.513, 2.49, 10.107], [5.875, 2.416, 5.599], [7.478, 7.368, 6.428], [3.532, 6.531, 6.43], [8.811, 2.454, 8.51], [3.633, 6.827, 10.967], [6.568, 6.095, 6.965], [9.083, 3.696, 9.538], [2.142, 0.198, 10.215], [6.588, 3.146, 11.353], [2.935, 6.519, 7.951], [3.437, 5.388, 10.062], [10.207, 0.818, 5.542], [3.209, 9.513, 6.414], [2.773, 6.424, 15.997], [0.114, 9.002, 14.582], [0.856, 2.535, 10.103], [8.131, 0.991, 14.392], [8.966, 1.119, 9.453], [2.65, 5.409, 5.616], [6.499, 6.269, 8.586], [6.166, 2.276, 10.019], [4.184, 0.282, 6.038], [2.167, 3.931, 6.158], [0.928, 5.131, 9.677], [8.343, 9.506, 8.055], [10.048, 2.59, 7.49], [6.546, 6.206, 10.238], [5.329, 3.04, 12.382], [9.527, 10.202, 8.952], [6.77, 4.7, 10.845], [0.786, 3.398, 5.454], [3.001, 4.954, 15.316], [2.148, 1.776, 10.658], [9.551, 9.201, 10.247], [3.24, 8.296, 10.378], [9.187, 7.52, 10.154], [2.064, 4.099, 7.792], [3.293, 9.702, 9.578], [1.542, 9.591, 14.042], [1.741, 9.798, 5.818], [0.008, 3.933, 10.351], [8.673, 8.107, 7.26], [3.147, 9.31, 8.016], [6.689, 7.412, 14.957], [2.876, 3.837, 16.491], [5.889, 8.765, 14.518], [3.262, 2.797, 5.753], [2.335, 5.307, 8.863], [7.678, 7.264, 10.712], [10.123, 10.136, 15.706], [8.956, 0.836, 15.803], [7.863, 0.291, 16.842], [0.245, 10.005, 6.352], [3.884, 2.908, 23.655], [5.062, 6.523, 20.02], [2.669, 10.179, 16.666], [1.443, 2.908, 23.716], [9.062, 1.348, 19.544], [2.592, 4.657, 23.29], [9.092, 8.157, 21.701], [3.594, 8.438, 16.18], [0.004, 6.406, 22.191], [9.133, 9.912, 23.652], [1.518, 1.859, 15.662], [9.922, 9.928, 19.965], [2.174, 7.982, 17.837], [10.342, 1.103, 17.996], [6.474, 9.782, 13.38], [9.132, 2.911, 23.654], [6.691, 2.909, 23.709], [2.591, 1.157, 23.289], [6.372, 1.159, 21.89], [8.07, 6.16, 19.315], [7.838, 4.658, 23.283], [1.062, 9.924, 17.997], [1.442, 9.905, 23.714], [0.005, 2.909, 22.185], [9.095, 1.165, 21.698], [9.51, 4.697, 19.475], [6.221, 2.806, 18.264], [0.398, 7.524, 15.206], [0.144, 4.832, 17.77], [7.349, 8.489, 18.704], [2.591, 8.156, 23.291], [4.923, 8.063, 17.723], [9.117, 3.128, 13.739], [5.254, 6.409, 22.181], [6.368, 4.659, 21.892], [7.839, 8.158, 23.283], [4.319, 8.289, 14.345], [3.668, 1.109, 19.618], [3.844, 1.159, 21.704], [2.382, 1.952, 18.266], [6.692, 6.41, 23.707], [3.885, 9.911, 23.661], [9.164, 8.016, 19.562], [3.843, 8.163, 21.704], [1.703, 1.054, 13.894], [7.841, 1.159, 23.281], [1.12, 1.158, 21.9], [0.007, 9.906, 22.185], [10.456, 6.475, 20.068], [6.306, 10.012, 17.862], [10.331, 2.906, 20.075], [5.254, 2.909, 22.182], [8.144, 3.283, 18.794], [9.568, 8.85, 13.384], [6.21, 4.955, 17.485], [1.118, 4.66, 21.904], [1.444, 6.406, 23.722], [3.887, 6.409, 23.658], [4.428, 4.851, 14.505], [6.692, 9.91, 23.709], [3.756, 1.404, 14.475], [10.346, 1.405, 13.167], [9.089, 4.665, 21.699], [3.84, 4.663, 21.701], [9.133, 6.408, 23.663], [10.23, 8.282, 17.893], [1.12, 8.153, 21.902], [3.51, 1.829, 16.45], [5.253, 9.91, 22.186], [6.277, 6.634, 18.557], [7.126, 1.019, 19.089], [6.37, 8.16, 21.892], [6.466, 5.233, 15.248], [0.702, 2.843, 17.173], [1.927, 4.634, 14.117], [3.546, 8.194, 19.578], [5.558, 9.73, 15.905], [5.022, 2.775, 19.863], [2.242, 10.056, 19.583], [8.546, 10.481, 12.5], [9.512, 2.389, 15.856], [2.8, 6.36, 12.246], [4.933, 9.915, 19.946], [7.228, 3.522, 14.309], [5.514, 2.602, 16.303], [0.835, 6.715, 17.018], [2.35, 2.09, 12.233], [0.328, 6.085, 13.094], [9.468, 4.964, 14.302], [5.965, 1.702, 14.237], [4.801, 0.979, 17.929], [3.438, 4.173, 12.513]]}, "structure_after_r2SCAN": {"cell_angstrom": [10.5, 10.5, 29.0], "elements": "O O O O O Si Si O O O O O O O Si O O Si O O O Si Si Si Si O O Si O O O Si O Si O O O O O O O Si O O O Si O Si O O Si Si O O Si O Si O O Si Si O O O Si O Si O O Si O Si O O O O Hf Hf O Hf Hf O O O O O O O O Hf O O Hf Hf O Hf O Hf Hf O O O Hf O Hf Hf O Hf O Hf O O O O Hf O Hf Hf O Hf O Hf O Hf O O O O O O O O O O O O O O O Hf Hf Hf O O Dy Sc O Dy O O O Dy O O O O O Sc O Dy O Dy O Dy", "tags": "00010000110000011110000101110100111110010010011010111110110100111001111021121221221111122221212221111121122211212212122211121112221211222121211211111111111111111111", "positions_angstrom": [[8.595, 2.858, 5.278], [7.49, 2.323, 7.588], [4.572, 2.184, 7.873], [5.247, 6.81, 11.011], [8.938, 7.068, 8.53], [7.246, 3.088, 6.179], [4.482, 1.883, 6.283], [7.182, 4.684, 6.462], [7.896, 2.49, 11.906], [4.653, 0.158, 9.663], [0.291, 10.341, 7.943], [3.583, 8.041, 5.826], [9.866, 8.601, 6.236], [5.073, 6.066, 6.39], [10.054, 2.414, 5.88], [10.33, 4.255, 11.913], [10.224, 6.908, 11.092], [4.78, 1.769, 9.404], [3.499, 2.51, 10.079], [5.875, 2.416, 5.599], [7.478, 7.368, 6.428], [3.532, 6.531, 6.43], [8.811, 2.454, 8.51], [3.633, 6.861, 10.933], [6.568, 6.095, 6.965], [9.089, 3.712, 9.519], [2.137, 0.236, 10.204], [6.603, 3.238, 11.268], [2.935, 6.519, 7.951], [3.436, 5.394, 10.058], [10.207, 0.818, 5.542], [3.209, 9.513, 6.414], [2.816, 6.993, 15.727], [0.204, 9.266, 14.439], [0.842, 2.575, 10.098], [8.198, 1.249, 14.262], [8.965, 1.12, 9.461], [2.65, 5.409, 5.616], [6.499, 6.269, 8.586], [6.171, 2.342, 9.959], [4.184, 0.282, 6.038], [2.167, 3.931, 6.158], [0.909, 5.172, 9.636], [8.343, 9.506, 8.055], [10.048, 2.59, 7.49], [6.555, 6.263, 10.222], [5.33, 3.151, 12.263], [9.527, 10.202, 8.952], [6.85, 4.776, 10.794], [0.786, 3.398, 5.454], [3.136, 5.495, 15.157], [2.141, 1.816, 10.65], [9.563, 9.221, 10.234], [3.265, 8.331, 10.349], [9.179, 7.559, 10.14], [2.064, 4.099, 7.792], [3.296, 9.74, 9.571], [1.758, 9.714, 14.104], [1.741, 9.798, 5.818], [0.009, 3.981, 10.33], [8.673, 8.107, 7.26], [3.147, 9.31, 8.016], [6.793, 7.865, 14.873], [3.13, 4.475, 16.416], [6.033, 9.192, 14.319], [3.262, 2.797, 5.753], [2.335, 5.307, 8.863], [7.669, 7.334, 10.698], [10.33, 10.562, 15.482], [9.055, 1.189, 15.644], [8.079, 0.575, 16.745], [0.245, 10.005, 6.352], [3.833, 3.496, 23.327], [5.086, 7.122, 19.64], [2.606, 10.809, 16.34], [1.392, 3.495, 23.388], [9.022, 1.898, 19.218], [2.541, 5.244, 22.962], [9.041, 8.744, 21.373], [3.464, 9.01, 15.773], [-0.047, 6.994, 21.863], [9.082, 10.499, 23.324], [1.549, 2.551, 15.447], [9.897, 10.492, 19.645], [2.157, 8.581, 17.517], [10.358, 1.628, 17.716], [6.63, 10.082, 13.088], [9.081, 3.499, 23.326], [6.64, 3.496, 23.381], [2.54, 1.744, 22.961], [6.321, 1.747, 21.562], [8.03, 6.732, 18.893], [7.787, 5.246, 22.955], [1.026, 10.432, 17.728], [1.392, 10.493, 23.386], [-0.046, 3.496, 21.857], [9.044, 1.752, 21.37], [9.442, 5.271, 19.187], [6.202, 3.424, 17.994], [0.283, 7.776, 15.07], [0.139, 5.347, 17.522], [7.258, 9.057, 18.459], [2.54, 8.743, 22.963], [4.876, 8.72, 17.332], [9.107, 3.393, 13.595], [5.203, 6.997, 21.853], [6.317, 5.247, 21.564], [7.788, 8.745, 22.955], [4.463, 8.77, 14.093], [3.625, 1.685, 19.329], [3.793, 1.747, 21.376], [2.351, 2.565, 18.028], [6.641, 6.997, 23.379], [3.834, 10.499, 23.333], [9.082, 8.584, 19.248], [3.792, 8.75, 21.376], [1.704, 1.29, 13.965], [7.79, 1.747, 22.953], [1.069, 1.745, 21.572], [-0.044, 10.494, 21.857], [10.397, 7.05, 19.746], [6.288, 10.584, 17.566], [10.284, 3.463, 19.742], [5.203, 3.496, 21.854], [8.128, 3.852, 18.484], [9.758, 9.174, 13.174], [6.238, 5.483, 17.139], [1.067, 5.247, 21.576], [1.394, 6.994, 23.394], [3.836, 6.997, 23.33], [4.53, 5.31, 14.299], [6.642, 10.497, 23.381], [3.753, 1.937, 14.307], [10.416, 1.61, 13.113], [9.038, 5.252, 21.371], [3.79, 5.25, 21.373], [9.082, 6.996, 23.335], [10.201, 8.791, 17.621], [1.069, 8.74, 21.574], [3.536, 2.471, 16.247], [5.202, 10.497, 21.858], [6.231, 7.232, 18.124], [7.072, 1.63, 18.742], [6.319, 8.747, 21.564], [6.691, 5.613, 14.939], [0.682, 3.374, 17.005], [1.968, 4.999, 14.119], [3.578, 8.797, 19.237], [5.738, 10.375, 15.531], [4.979, 3.349, 19.572], [2.235, 10.621, 19.28], [8.622, 10.768, 12.322], [9.511, 2.775, 15.645], [2.756, 6.44, 12.185], [4.925, 10.497, 19.663], [7.213, 3.765, 14.029], [5.625, 3.04, 16.071], [0.834, 7.187, 16.891], [2.335, 2.166, 12.213], [0.355, 6.3, 13.065], [9.28, 5.302, 14.14], [6.011, 1.913, 14.113], [4.72, 1.484, 17.65], [3.439, 4.237, 12.561]]}, "notes_on_the_results": {"known_limit": "Where our DFT code holds a lanthanide's 4f shell in the core, it uses pslibrary's PAW files with an added f projector. That projector was set by agreement with VASP, so a repeat in VASP isn't wholly independent. "}, "run_times": ["melt and quench of 2 cells with the learned potential PET-MAD, 64 runs (164 atoms): 2,870 to 5,125 s each on 4 vCPUs (AMD EPYC).", "r²SCAN relaxation in our DFT code, 128 runs (164 atoms): 122 to 1,159 s each on 16 vCPUs (AMD EPYC, Intel Xeon).", "HSE06 single point in our DFT code, 4 runs (164 atoms): 461 to 818 s each on 16 vCPUs (AMD EPYC, Intel Xeon)."]}